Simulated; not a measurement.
{"formula": "Tl4AtBr3", "space_group": "Cmmm", "property": "electric field gradients and quadrupole couplings", "method": {"name": "r²SCAN+rVV10", "program": "dft", "known_error": "In our tests on 74 crystals, 83 quadrupole couplings of various elements lay typically 10% from the measured ones, and within 25% four times in five, though small ones can be far off."}, "notes": ["The gradients are for atoms at rest. Vzz is the tensor's principal value of largest size. A coupling is the size of eQVzz/h, for the isotope's tabulated quadrupole moment Q (Stone, IAEA, INDC(NDS)-0833, 2021). A site's number counts its element's sites in the structure's order.", "Spin–orbit coupling is left out, which can move the gradients at and beside Tl and At. In our tests it moved some heavy elements' by next to nothing, and Bi's in Bi₂Se₃ by over half.", "We haven't compared a gradient at Tl1, Tl2 and At with measurement, so the known error doesn't cover it.", "The remaining notes are on the crystal's structure and ground state.", "Nearly all the compounds of At from which the hull is built are copies of like elements' compounds, so a missing competing phase is likelier than usual.", "Spin–orbit coupling, left out unless a result names it, is strong in At. In our r²SCAN tests it raised four astatides' formation energies by 0.2 eV per At atom, lowered KAtF₄'s by as much, and narrowed the astatides' gaps by up to 0.9 eV.", "Without spin–orbit coupling, the gap in r²SCAN+rVV10 of a halide of Tl or Pb is typically about 10% too narrow.", "With spin–orbit coupling a gap in r²SCAN+rVV10 is usually too narrow, so it needn't be nearer the real one than the gap without."], "caution": "Some of these results are doubtful; see the notes after them.", "values": {"sites": {"Tl1": {"Vzz_1e21_V_per_m2": 5.94, "asymmetry": 0.06}, "Tl2": {"Vzz_1e21_V_per_m2": -5.78, "asymmetry": 0.08}, "At": {"Vzz_1e21_V_per_m2": 3.38, "asymmetry": 0.92}, "Br1": {"Vzz_1e21_V_per_m2": 1.11, "asymmetry": 0.88, "Vzz_axis": "along c", "isotope": "79Br", "quadrupole_coupling_size_MHz": 8.31, "highest_NQR_line_MHz": 4.66}, "Br2": {"Vzz_1e21_V_per_m2": -1.47, "asymmetry": 0.71, "Vzz_axis": "at 50° to its shortest bond (to Tl)", "isotope": "79Br", "quadrupole_coupling_size_MHz": 11.0, "highest_NQR_line_MHz": 5.92}}}, "structure": {"cell": {"a": 9.446, "b": 13.449, "c": 4.782}, "sites": [["Tl", "4g", 0.234, 0, 0], ["Tl", "4j", 0, 0.2424, 0.5], ["At", "2c", 0.5, 0, 0.5], ["Br", "2d", 0, 0, 0.5], ["Br", "4e", 0.25, 0.25, 0]], "relaxed_in": "r²SCAN+rVV10", "starting_structure": "a guess, made by putting other elements into another crystal's structure, with its cell estimated from like compounds, by learned potentials and a fit to DFT's volumes"}, "ground_state": {"method": "r²SCAN+rVV10", "program": "dft", "energy_above_hull_meV_per_atom": 39, "magnetic_order": "none"}, "notes_on_the_results": {"notes": ["By Löwdin's projections, Br1's p orbital along the axis of Vzz holds 1.77 electrons, and the two across it 1.78 each on average; Br2's p orbital along the axis of Vzz holds 1.81 electrons, and the two across it 1.79 each on average. These counts move charge from anions to cations, so they compare only between sites with like neighbours, and to about 0.03 electron. In our tests an imbalance of under 0.2 electron followed the gradient poorly.", "Where the asymmetry is near 1, Vzz's sign and axis say little."]}, "run_times": {"this_property": ["r²SCAN+rVV10 single point with electric field gradients (8 atoms, 120 k-points): 31 s on 4 vCPUs (Intel Xeon).", "r²SCAN+rVV10 single point (8 atoms, 120 k-points): 30 s on 4 vCPUs (Intel Xeon).", "Together these used 4.1 vCPU-minutes."]}}